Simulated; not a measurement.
{"formula": "Tl2U3S8", "space_group": "C2/m", "property": "band gap", "method": {"name": "HSE06, without phonons or spin–orbit coupling", "program": "dft", "known_error": "We have no test on such magnets, and in our tests on four magnetic dioxides of actinides HSE06 missed the measured gap by 0.3 eV on average."}, "notes": ["Spin–orbit coupling, which is left out, may narrow or close this gap.", "In our tests on 202 insulators with thallium, it took 0.15 eV off the gap in the median, and up to 1.0.", "HSE06's band edges were sought on its k-mesh, at points where the ground state's bands lie at or near their edges, and where its own levels pointed to a narrower gap. So a place that symmetry doesn't fix is usually taken from those bands, and is only rough.", "HSE06 with spin–orbit coupling isn't set up here for magnets.", "Coordinates of k are in the reciprocal axes of the conventional cell.", "The remaining notes are on the crystal's structure and ground state.", "A partly filled 5f shell has several states in r²SCAN, and a calculation can end in one that is up to 0.1 eV per atom above the lowest, with another gap and another ranking of the magnetic orders.", "The ground state's moments on uranium are the spins alone, without the orbital moments that spin–orbit coupling brings. The real moments on uranium, and their order, may be quite different, or they may vanish.", "r²SCAN puts the filled 5f levels of uranium too high and the empty ones too low, which can close a gap, and then makes its magnetic order unreliable.", "r²SCAN+rVV10 can give a metal moments that are too large, or that the real one lacks, and can choose the wrong order."], "caution": "The crystal's structure or ground state is in some doubt; see the notes after the results.", "values": {"band_gap_eV": 0.33, "gap_type": "direct", "valence_top_at": "near k = (0.03, 0.47, −0.5)", "conduction_bottom_at": "near k = (0.03, 0.47, −0.5)", "least_direct_gap_eV": 0.33, "band_gap_with_spin_orbit_eV": null}, "structure": {"cell": {"a": 14.722, "b": 8.079, "c": 6.908, "beta": 109.14}, "sites": [["Tl", "4i", 0.2728, 0, 0.8424], ["U", "2a", 0, 0, 0], ["U", "4h", 0, 0.2591, 0.5], ["S", "4i", 0.0994, 0, 0.4013], ["S", "4i", 0.3907, 0, 0.5383], ["S", "8j", 0.1004, 0.2243, 0.8934]], "relaxed_in": "r²SCAN+rVV10", "starting_structure": "a calculated one from the Open Quantum Materials Database"}, "ground_state": {"method": "r²SCAN+rVV10", "program": "dft", "energy_above_hull_meV_per_atom": 69, "band_gap_eV": 0.0, "band_gap_with_spin_orbit_eV": 0.0, "magnetic_order": "ferrimagnetic", "kind_of_order_is_decided_in_this_method": false}, "notes_on_the_results": {"notes": ["Both edges belong to the majority spin.", "The conduction bands are as low at the zone-boundary point k = (0.5, 0.5, −0.5), to within 0.01 eV.", "The remaining notes are on the crystal's structure and ground state.", "The magnetic order is undecided, since the lowest states are too close to rank with confidence.", "The ground state's bands, in r²SCAN+rVV10, touch or overlap only slightly, and that functional can close a real gap.", "Spin–orbit coupling takes the ground state's density of states at the Fermi level from 0.09 to 0.14 per eV per atom."]}, "run_times": {"this_property": ["HSE06 single point with band energies, 4 runs (13 atoms, 48 k-points, spin-polarised): from 9.9 min to 29 min (both of those: bands at 5 k-points) on 32 vCPUs, summing to 68 min.", "PBEsol+U single point, with its SCF unconverged (13 atoms, 9 k-points, spin-polarised): 3.3 min on 4 vCPUs (Intel Xeon).", "PBEsol+U single point, 2 runs (13 atoms, 9 k-points, spin-polarised): 28 s to 3.3 min each on 4 vCPUs (Intel Xeon).", "PBEsol+U search for the lowest filling of the orbitals (13 atoms, 9 k-points, spin-polarised, light settings): 3.6 min on 4 vCPUs (Intel Xeon).", "Together these used 37 vCPU-hours."]}}